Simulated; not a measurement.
{"formula": "K2Sb2(SO4)F6", "space_group": "P2_1/c", "property": "spin–orbit splittings at the band edges", "method": {"name": "r²SCAN with spin–orbit coupling", "program": "dft", "known_error": "In our tests on 11 semiconductors with no atom heavier than tellurium, r²SCAN's split-off energies were typically 5% under the measured ones (in Carrier and Wei, arXiv:cond-mat/0403409), while its gaps are usually too narrow, and its spin splittings have had only one test against measurement (Sakano et al., arXiv:1205.3005)."}, "notes": ["The bands, and so the gap, were made self-consistent with spin–orbit coupling, with no atom moved.", "The crystal has an inversion, which with time reversal keeps every level twofold, so no band's spins are split.", "Coordinates of k are in the reciprocal axes of the conventional cell.", "The remaining notes are on the crystal's structure and ground state.", "The gap in r²SCAN is typically 20 to 30% too narrow, by our tests."], "values": {"r²SCAN_gap_without_the_coupling_eV": 4.92, "r²SCAN_gap_with_the_coupling_eV": 4.87, "valence_top_at": "near k = (0.25, 0, −0.58)", "conduction_bottom_at": "Γ", "valence_spin_splitting_meV": 0, "valence_spin_splitting_coefficient_α_eV_Å": 0, "conduction_spin_splitting_meV": 0, "conduction_spin_splitting_coefficient_α_eV_Å": 0}, "structure": {"cell": {"a": 9.146, "b": 5.725, "c": 19.16, "beta": 103.51}, "sites": [["K", "4e", 0.0212, 0.2457, 0.4273], ["K", "4e", 0.3582, 0.2409, 0.1738], ["Sb", "4e", 0.1756, 0.7524, 0.7787], ["Sb", "4e", 0.3142, 0.7208, 0.5006], ["S", "4e", 0.3666, 0.2266, 0.3779], ["O", "4e", 0.2322, 0.1271, 0.8502], ["O", "4e", 0.3531, 0.1216, 0.4468], ["O", "4e", 0.38, 0.0441, 0.3249], ["O", "4e", 0.4956, 0.6243, 0.6079], ["F", "4e", 0.0703, 0.5232, 0.2051], ["F", "4e", 0.1024, 0.716, 0.9468], ["F", "4e", 0.1367, 0.5339, 0.6968], ["F", "4e", 0.2098, 0.0194, 0.045], ["F", "4e", 0.2644, 0.555, 0.0671], ["F", "4e", 0.355, 0.6451, 0.249]], "relaxed_in": "r²SCAN", "starting_structure": "a measured one from the Crystallography Open Database"}, "ground_state": {"method": "r²SCAN", "program": "dft", "energy_above_hull_meV_per_atom": 0, "magnetic_order": "none"}, "notes_on_the_results": {"notes": ["Without the coupling, neither edge is a threefold level that lies clear of the other bands, so no split-off energy is given."]}, "run_times": {"this_property": ["r²SCAN+SOC single point with band energies (60 atoms, 12 k-points, with a search for the band edges over many further k-points): 74 s on 16 vCPUs (AMD EPYC)."]}}